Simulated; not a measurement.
{"formula": "YNiSi3", "space_group": "Cmmm", "property": "electron–phonon coupling and superconductivity", "method": {"name": "Harmonic phonons and their coupling to the electrons by linear response in r²SCAN, without spin–orbit coupling, and then the isotropic Eliashberg equations, with an assumed μ* of 0.13, the conventional value (arXiv:cond-mat/9604124), which we take at the phonons' root mean square energy", "program": "dft", "known_error": "In our tests on 39 superconductors it gave 0.3 to 5.5 times the measured transition temperature, and typically 1.3 times, on 20 its λ was typically 1.5 times the value inferred from experiment, and a few metals that hardly superconduct, or don't, got transitions of up to 12 K."}, "notes": ["The mesh of phonons stands for a supercell 12 Å wide. The electrons' smearing of 0.4 eV, with which the phonons were calculated, can hide a weak charge-density wave. For the sums over the Fermi surface, the phonons and their coupling were interpolated onto a much denser mesh.", "Our own script gets the gap at 0 K, which is Δ and not 2Δ, from the isotropic transition by Mitrović's fit, the coherence length from that gap, and the penetration depth from λ and the plasma energy, as means over directions for a crystal without defects."], "caution": "Some of these results are doubtful; see the notes after them.", "structure": {"cell": {"a": 3.925, "b": 20.932, "c": 3.955}, "sites": [["Y", "4i", 0, 0.1687, 0], ["Ni", "4j", 0, 0.3902, 0.5], ["Si", "4i", 0, 0.4438, 0], ["Si", "4j", 0, 0.0562, 0.5], ["Si", "4j", 0, 0.2824, 0.5]], "relaxed_in": "r²SCAN", "starting_structure": "a calculated one from the Materials Project"}, "values": {"electron_phonon_coupling_lambda": 0.49, "lambda_by_the_element_that_moves": {"Y": 0.13, "Ni": 0.09, "Si": 0.27}, "three_lowest_branches_share_of_lambda_percent": 30, "most_strongly_coupled_share_of_the_zone_that_gives_half_of_lambda_percent": 33, "superconducting_temperature_K": 1.3, "superconducting_temperature_at_other_mu_star_K": {"0.10": 2.2, "0.16": 0.62}, "superconducting_temperature_anisotropic_K": 2.4, "superconducting_temperature_by_mcmillans_formula_K": 1.4, "superconducting_temperature_by_allen_and_dynes_formula_K": 1.4, "superconducting_gap_meV": 0.19, "gap_spread_percent": 140, "london_penetration_depth_nm": 57, "coherence_length_nm": 510, "sommerfeld_coefficient_with_phonon_enhancement_mJ_per_K2_per_mol_of_formula_units": 4.1, "states_of_both_spins_at_fermi_level_per_eV_per_atom": 0.23, "plasma_energy_eV": 4.2, "root_mean_square_fermi_speed_1e6_m_per_s": 0.69, "coupling_weighted_logarithmic_mean_phonon_energy_meV": 19, "coupling_weighted_root_mean_square_phonon_energy_meV": 23, "lambda_times_mean_square_phonon_energy_meV2": 260, "phonon_energy_below_which_half_of_lambda_lies_meV": 18, "highest_phonon_energy_meV": 60}, "measured": ["The measured electron–phonon coupling is 0.43, by McMillan's formula with a μ* of 0.125, from the critical temperature, on single crystals (Arantes et al., Physical Review B, 2019).", "The measured superconducting critical temperature is 1.36 K, by magnetisation, heat capacity and resistivity, on single crystals (Arantes et al., Physical Review B, 2019).", "The coupling isn't measured directly. It is fitted to a tunnelling spectrum, or worked out from the critical temperature with an assumed Coulomb repulsion."], "ground_state": {"method": "r²SCAN", "program": "dft", "energy_above_hull_meV_per_atom": 0, "magnetic_order": "none"}, "notes_on_the_results": {"notes": ["The anisotropic transition temperature is from equations that let the gap vary over the Fermi surface, and follow the density of states away from the Fermi level. At a quarter of that temperature, the middle 90% of the states at the Fermi level have gaps of 0.07 to 0.46 meV, a spread of 141% of their mean.", "With an eighth of the points on the mesh for the Fermi surface, λ comes out 3% lower, and the transition 0.2 K lower. The full mesh's density of states is within 3% of the converged one. The phonons' own mesh wasn't refined. The phonons were calculated directly at none of the wavevectors that would double the primitive cell, so an instability there could be missed."]}, "run_times": {"this_property": ["r²SCAN single point, 2 runs (10 atoms): 4 s (60 k-points) and 18 s (560 k-points) on 4 vCPUs (Intel Xeon).", "r²SCAN relaxation (10 atoms, 240 k-points, 4 steps): 7 s on 16 vCPUs (Intel Xeon).", "r²SCAN DFPT electron–phonon coupling with its ground state, Boltzmann resistivity and Eliashberg equations (10 atoms, 243 k-points, 9-point q-mesh, 4,608-point fine k- and q-mesh): 27 min on 60 vCPUs (Intel Xeon).", "Together these used 27 vCPU-hours."]}}